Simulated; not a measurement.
{"formula": "Sc3PdZn3Ge2", "space_group": "P-62m", "property": "orbital make-up of the electronic states", "method": {"name": "r²SCAN, with Löwdin's projections of the states", "program": "our DFT code", "known_error": "In our tests on 61 crystals, our DFT code and VASP agreed within 0.05 eV on a centre and 1 point on a share nine times in ten, but another choice of orbitals often changes a share by 10 to 60% of itself, and typically moves a centre by 0.1 eV, or by 0.3 for an early metal's d and 0.7 for a metal's p."}, "notes": ["Our DFT code projects the states on free atoms' orbitals, made orthogonal by Löwdin's method, and our own script averages over energy, so counts and shares are approximate.", "A shell's centre is the mean energy of the middle 80% of its filled states, over all its element's atoms, and its marks are the means around their 10% and 90% points. Its count includes its share of the bonds, so a formally empty shell has one too.", "In our tests against measurement (in arXiv:1505.05245 and arXiv:2007.11150), r²SCAN put the d states of Zn and Cd 1.6 to 3.2 eV too high.", "Energies are from the Fermi level, and states are counted down to −12 eV, or −17 for Sc 3d, Zn 3d, Ge 4s and Ge 4p. A shell may have gaps between its marks, so its centre is a mean and needn't be a level. Weight in a distant band can pull a mark far out, and the centre too.", "Densities of states are of both spins, and are converged to about 5%, except beside narrow peaks and in dips. Those at the Fermi level are averaged over about 0.1 eV, so beside a steep edge they take in its tail.", "The rest of the states lies in shells that aren't named, such as most elements' outer s, or in no orbital, as between the atoms. Most metals' empty p shells aren't projected on, so their neighbours' counts and shares take in part of that weight.", "The d shell of Sc is wide enough to take in part of the neighbours' states, so its weight in the filled states and at the Fermi level can be too high."], "values": {"filled_shells": {"Sc 3d": {"electrons_per_atom": 2.0, "centre_eV": -2.03, "lower_mark_eV": -6.2, "upper_mark_eV": -0.3}, "Pd 4d": {"electrons_per_atom": 9.4, "centre_eV": -3.47, "lower_mark_eV": -4.9, "upper_mark_eV": -2.5}, "Zn 3d": {"electrons_per_atom": 10.0, "centre_eV": -7.43, "lower_mark_eV": -7.7, "upper_mark_eV": -7.1}, "Ge 4s": {"electrons_per_atom": 1.5, "centre_eV": -9.08, "lower_mark_eV": -10.4, "upper_mark_eV": -4.7}, "Ge 4p": {"electrons_per_atom": 3.7, "centre_eV": -2.91, "lower_mark_eV": -6.0, "upper_mark_eV": -1.2}}, "states_at_the_fermi_level_per_eV_per_atom": 0.34, "mean_states_per_eV_per_atom_in_ranges_from_the_fermi_level": {"−1.5 to 0 eV": 0.43, "−0.3 to 0 eV": 0.35, "0 to 0.3 eV": 0.34, "0 to 1.5 eV": 0.48}, "shares_at_the_fermi_level_percent": {"Sc 3d": 63, "Ge 4p": 9, "Pd 4d": 2, "Zn 3d": 1, "the rest": 25}, "states_at_the_fermi_level_per_eV_per_atom_of_its_element": {"Sc 3d": 0.64, "Pd 4d": 0.073, "Zn 3d": 0.009, "Ge 4s": 0.006, "Ge 4p": 0.13}}, "structure": {"cell": {"a": 6.637, "c": 4.042}, "sites": [["Sc", "3f", 0.4187, 0, 0], ["Pd", "1a", 0, 0, 0], ["Zn", "3g", 0.7574, 0, 0.5], ["Ge", "2d", "1/3", "2/3", 0.5]], "relaxed_in": "r²SCAN", "starting_structure": "a guess, made by putting other elements into another crystal's structure, and relaxing or resizing it with learned potentials"}, "ground_state": {"method": "r²SCAN", "program": "our DFT code", "energy_above_hull_meV_per_atom": 0, "magnetic_order": "none"}, "notes_on_the_results": {"notes": ["Within 1.5 eV of the Fermi level the density of states, per eV and atom and averaged over about 0.1 eV, is highest (0.91) at +1.35 eV. Within 1.5 eV of the Fermi level it is lowest (0.28) at +0.35 eV."]}, "run_times": {"this_property": ["Our DFT code, r²SCAN single point with density of states (9 atoms, 324 k-points, 2,304-point k-mesh for the density of states): 24 s on 16 vCPUs (AMD EPYC)."]}}